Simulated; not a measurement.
{"property": "hyperfine couplings of a paramagnetic defect, as ESR and ENDOR would see them", "host": "4H-SiC", "formula": "SiC", "defect": "Cl on a site of C next to Mg on a site of Si", "symbol": "Cl_C–Mg_Si", "charge": 0, "spin_S": "1/2", "lies_on": "the hexagonal site of C and the quasi-cubic site of Si", "method": "Every coupling is calculated by DFT, and not measured, in the plane-wave PAW program VASP 6.6.1 (a patched build), with the tensors as in Szász, Hornos, Marsman and Gali (Phys. Rev. B 88, 075202). Each is under its method's name: the screened hybrid HSE06; DD-PBE0, an unscreened hybrid with a share of 1/ε∞ = 0.151 of exact exchange (with ε∞ from r²SCAN in our DFT code); the meta-GGA r²SCAN; or the GGA PBEsol. With less exact exchange a trapped carrier tends to spread further. The cell has 160 sites, on r²SCAN's lattice from our DFT code, with the Γ point alone, a cutoff of 405 eV and the PAW files C, Cl_GW, Mg_pv and Si_GW. The starting structure and the spin came from an earlier search over sites, shapes and spins, in r²SCAN and HSE06 in our DFT code. HSE06 relaxed it at that spin, aiming at forces under 0.05 eV/Å. Each method was then made self-consistent at that one structure and spin, from HSE06's orbitals. To show the one k-point's error, which is probably smaller in the hybrids, PBEsol was also run on a 2×2×2 Monkhorst–Pack mesh. The contact term includes VASP's perturbative term for the core's polarisation at C, which VASP finds with a GGA's potential in every method. It leaves out the frozen core's polarisation at Cl, Mg and Si. The calculation is scalar-relativistic, with no spin–orbit coupling, and so has no g shift and no orbital term. It has no vibrations either. Nuclear spins, moments and abundances are from EasySpin's table, after Stone (IAEA INDC(NDS)-0658 and 0650).", "lab_check": "For nuclei other than transition-metal guests' own, the method passed its check against 73 measured couplings of 45 centres: HSE06's median error in a coupling's size was 7%, with 65 within 30%. DD-PBE0's was 7%, r²SCAN's 10% and PBEsol's 19%. HSE06's median error in 16 measured quadrupole couplings' sizes was 8%, and 58 of 71 centres had the point group of their source's model. Signs weren't checked, and many of the measured values were read from abstracts or from others' tables. Another 8 measured centres have no finished calculation.", "known_error": "In tests in HSE06 on a few centres, the largest coupling of the atom with the most spin changed by up to 7% in a cell twice as large (5 centres, in SiC, AlN, Si₃N₄ and HfO₂), by up to 3% with a higher cutoff and finer grids (9 centres), and by under 1% when relaxed further (10). In the first two of those tests, weaker couplings changed by up to 11% and 6%. All of those were at the Γ point. For five more centres in smaller cells of InGaZnO₄, In₂O₃ and ZnO, three of them at a mean-value point, the higher cutoff and finer grids changed none by over 4%. In narrower gaps the spin reaches further, and the errors are larger: for Se⁺ in Si, in PBEsol, 512 sites on a mesh changed the nearest Si's coupling by about 20%, and a weaker one by over a factor of two. Each PAW file was tested on a few small radicals or free ions, against all-electron X2C in PySCF in the same functional, with the coupling's operator by our own code. Each isotope below has VASP's error in a for the worst test with s-like spin, and for the worst with pure p or d spin, whose a comes from polarisation alone, where there was such a test. Those errors are percentages of the all-electron HSE06 value, and a positive one lies on the side away from zero. With p or d spin, much of r²SCAN's and PBEsol's difference from HSE06 in a is this error in the core's treatment, so b and the atoms' spins compare the functionals more fairly. The field gradients weren't tested in that way. Quadrupole couplings of B, Zn, Ga, Ge and In may be somewhat off. Searching 61 defects again, with three times the random moves, found a lower state at 7 of their 183 stable charges (4%).", "definitions": "Couplings are for H = S·A·I, with the state's whole spin S, and include the sign of the isotope's magnetic moment. The isotropic part a is the contact term. The axial part b is half of the dipolar principal value of largest size, so an axial tensor has a + 2b along its axis and a − b across it. At g = 2, 28.0 MHz splits a line by 1 mT. Vzz is the electric field gradient's principal value of largest size, and η is |Vxx − Vyy|/|Vzz|. In the methods other than HSE06, b and Vzz are from the principal values whose axes lie nearest to HSE06's. An atom's spin is the net spin, in electrons, of all the space that is nearer to it than to any other atom, so a vacancy's is shared among its neighbours. The parts by angular momentum are those within its PAW sphere, which misses much of a diffuse orbital and can take in some of a neighbour's. Places are in Å from the defect's middle. They and the axes are in the Cartesian frame of the primitive cell below. A small v is a vacancy.", "structure_in_HSE06": {"in_words": "One Cl lies on a 4-fold site of C, with 3 Si at 2.21 to 2.47 Å and 1 Mg at 2.32 Å. One Mg lies 0.35 Å from a 4-fold site of Si, with 3 C at 2.02 to 2.03 Å and 1 Cl at 2.32 Å. Those two atoms are 2.32 Å apart.", "atoms_as_element_x_y_z_spin": ["Cl 0.95 0.55 -0.38 0.02", "Mg -0.95 -0.55 0.38 0.00", "C -0.66 -2.37 -0.44 0.00", "C -2.39 0.62 -0.44 0.00", "C -0.65 -0.37 2.38 0.00", "Si 0.87 2.61 0.40 0.02", "Si 0.87 0.51 -2.59 0.00", "Si 2.91 -0.67 0.49 0.33"]}, "spin_on_all_atoms_by_element": {"HSE06": {"C": 0.28, "Cl": 0.02, "Mg": 0.0, "Si": 0.7}, "DD-PBE0": {"C": 0.28, "Cl": 0.02, "Mg": 0.0, "Si": 0.7}, "r²SCAN": {"C": 0.28, "Cl": 0.02, "Mg": 0.0, "Si": 0.7}, "PBEsol": {"C": 0.29, "Cl": 0.02, "Mg": 0.0, "Si": 0.68}, "PBEsol on the mesh": {"C": 0.32, "Cl": 0.02, "Mg": 0.0, "Si": 0.66}}, "isotopes": {"³⁵Cl": {"I": "3/2", "γ/2π_MHz/T": 4.177, "Q_barn": -0.0817, "natural_abundance_percent": 75.78, "tests_on_radicals": {"with s-like spin": {"all_electron_a_in_HSE06_MHz": 75.1, "VASP's_error_percent": {"HSE06": 2, "r²SCAN": -10, "PBEsol": 9}}, "with pure p spin": {"all_electron_a_in_HSE06_MHz": -17.0, "VASP's_error_percent": {"HSE06": -28, "r²SCAN": 82, "PBEsol": -97}}, "VASP's_error_in_b_in_HSE06_percent": 0}}, "²⁵Mg": {"I": "5/2", "γ/2π_MHz/T": -2.608, "Q_barn": 0.199, "natural_abundance_percent": 10.0, "tests_on_radicals": {"with s-like spin": {"all_electron_a_in_HSE06_MHz": -177, "VASP's_error_percent": {"HSE06": 0, "r²SCAN": -6, "PBEsol": 0}}, "VASP's_error_in_b_in_HSE06_percent": 1}}, "²⁹Si": {"I": "1/2", "γ/2π_MHz/T": -8.465, "natural_abundance_percent": 4.6832, "tests_on_radicals": {"with s-like spin": {"all_electron_a_in_HSE06_MHz": -416, "VASP's_error_percent": {"HSE06": 1, "r²SCAN": -5, "PBEsol": 2}}, "with pure p spin": {"all_electron_a_in_HSE06_MHz": -145, "VASP's_error_percent": {"HSE06": 3, "r²SCAN": -15, "PBEsol": 8}}, "VASP's_error_in_b_in_HSE06_percent": -1}}, "¹³C": {"I": "1/2", "γ/2π_MHz/T": 10.708, "natural_abundance_percent": 1.07, "tests_on_radicals": {"with s-like spin": {"all_electron_a_in_HSE06_MHz": 288, "VASP's_error_percent": {"HSE06": 1, "r²SCAN": 9, "PBEsol": 5}}, "with pure p spin": {"all_electron_a_in_HSE06_MHz": 83.2, "VASP's_error_percent": {"HSE06": 5, "r²SCAN": 40, "PBEsol": 19}}, "VASP's_error_in_b_in_HSE06_percent": 3}}}, "about_the_shells": "No symmetry was imposed on the runs. The approximate point group has those of the crystal's operations that keep the nearby atoms within 0.07 Å (0.2 Å in a flexible network, if its bonds match), and the main spins and their couplings within 15%, in HSE06 or on a mesh if one was run. Spins and tensors are averaged over it, since the supercell and its k-point often have less symmetry than the defect. Where they split like nuclei by more than that, the group found is too low. A shell is the nuclei of one element that lie about as far from the defect's middle and whose principal values match within about 5% of the largest, by symmetry or by chance. Its values are their mean, and its place, neighbours and axis are those of one of them. Only the defect's own atoms, those with the most spin and the most strongly coupled are given, and none that lies nearly as close to the defect's image in the next cell. The values are for one frozen structure, whose spin can be gathered on fewer atoms than ESR finds. A real centre that hops or tunnels between like distortions shows their average, and one on another of the host's sites may differ.", "approximate_point_group": "C1", "shells": [{"nucleus": "³⁵Cl", "count": 1, "role": "the defect's own", "place_Å": "0.95 0.55 -0.38", "from_the_nearest_atom_with_the_most_spin_Å": 2.47, "neighbours": "3 Si at 2.21 to 2.47 Å and 1 Mg at 2.32 Å", "spin_on_each_atom": {"HSE06": 0.02, "DD-PBE0": 0.021, "r²SCAN": 0.02, "PBEsol": 0.021, "PBEsol on the mesh": 0.02}, "spin_in_its_sphere_in_HSE06": {"s": 0.005, "p": 0.005, "d": 0.003}, "isotropic_a_MHz": {"HSE06": 50.8, "DD-PBE0": 52.4, "r²SCAN": 48.5, "PBEsol": 56.2, "PBEsol on the mesh": 46.6}, "axial_b_MHz": {"HSE06": 1.6, "DD-PBE0": 1.59, "r²SCAN": 1.48, "PBEsol": 1.53, "PBEsol on the mesh": 1.6}, "principal_values_in_HSE06_MHz": [54.0, 49.8, 48.7], "axis_of_b_in_HSE06": "0.73 -0.01 0.69", "quadrupole_coupling_eQVzz/h_MHz": {"HSE06": 18.5, "DD-PBE0": 18.4, "r²SCAN": 18.2, "PBEsol": 17.8, "PBEsol on the mesh": 18.1}, "η_in_HSE06": 0.94}, {"nucleus": "²⁵Mg", "count": 1, "role": "the defect's own", "place_Å": "-0.95 -0.55 0.38", "from_the_nearest_atom_with_the_most_spin_Å": 3.87, "neighbours": "3 C at 2.02 to 2.03 Å and 1 Cl at 2.32 Å", "spin_on_each_atom": {"HSE06": 0.002, "DD-PBE0": 0.002, "r²SCAN": 0.001, "PBEsol": 0.002, "PBEsol on the mesh": 0.002}, "isotropic_a_MHz": {"HSE06": 0.05, "DD-PBE0": 0.04, "r²SCAN": 0.03, "PBEsol": -0.01, "PBEsol on the mesh": -0.02}, "axial_b_MHz": {"HSE06": -0.06, "DD-PBE0": -0.07, "r²SCAN": -0.06, "PBEsol": -0.07, "PBEsol on the mesh": -0.07}, "principal_values_in_HSE06_MHz": [0.12, 0.11, -0.08], "axis_of_b_in_HSE06": "1.00 0.07 -0.05", "quadrupole_coupling_eQVzz/h_MHz": {"HSE06": 28.5, "DD-PBE0": 28.0, "r²SCAN": 28.3, "PBEsol": 26.9, "PBEsol on the mesh": 26.8}, "η_in_HSE06": 0.09}, {"nucleus": "²⁹Si", "count": 1, "role": "the one with the most spin in HSE06", "place_Å": "2.91 -0.67 0.49", "neighbours": "3 C at 1.83 Å, 1 Cl at 2.47 Å and 3 Si at 2.61 to 2.64 Å", "spin_on_each_atom": {"HSE06": 0.326, "DD-PBE0": 0.311, "r²SCAN": 0.325, "PBEsol": 0.265, "PBEsol on the mesh": 0.274}, "spin_in_its_sphere_in_HSE06": {"s": 0.015, "p": 0.139, "d": 0.014}, "isotropic_a_MHz": {"HSE06": -111, "DD-PBE0": -99.9, "r²SCAN": -130, "PBEsol": -80.9, "PBEsol on the mesh": -96.3}, "axial_b_MHz": {"HSE06": -47.5, "DD-PBE0": -45.7, "r²SCAN": -46.3, "PBEsol": -40.0, "PBEsol on the mesh": -40.6}, "principal_values_in_HSE06_MHz": [-206, -63.8, -63.8], "axis_of_b_in_HSE06": "0.81 -0.47 0.35"}, {"nucleus": "²⁹Si", "count": 1, "place_Å": "3.98 -3.05 0.29", "from_the_nearest_atom_with_the_most_spin_Å": 2.61, "neighbours": "4 C at 1.88 to 1.89 Å and 1 Si at 2.61 Å", "spin_on_each_atom": {"HSE06": 0.057, "DD-PBE0": 0.055, "r²SCAN": 0.054, "PBEsol": 0.05, "PBEsol on the mesh": 0.051}, "spin_in_its_sphere_in_HSE06": {"s": 0.003, "p": 0.003, "d": 0.014}, "isotropic_a_MHz": {"HSE06": -29.9, "DD-PBE0": -30.7, "r²SCAN": -26.9, "PBEsol": -32.7, "PBEsol on the mesh": -28.0}, "axial_b_MHz": {"HSE06": -1.39, "DD-PBE0": -1.41, "r²SCAN": -1.3, "PBEsol": -1.44, "PBEsol on the mesh": -1.34}, "principal_values_in_HSE06_MHz": [-32.7, -28.6, -28.4], "axis_of_b_in_HSE06": "0.38 0.76 0.53"}, {"nucleus": "¹³C", "count": 1, "place_Å": "2.42 -0.37 2.23", "from_the_nearest_atom_with_the_most_spin_Å": 1.83, "neighbours": "4 Si at 1.83 to 1.90 Å", "spin_on_each_atom": {"HSE06": 0.032, "DD-PBE0": 0.031, "r²SCAN": 0.03, "PBEsol": 0.03, "PBEsol on the mesh": 0.033}, "spin_in_its_sphere_in_HSE06": {"s": 0.004, "p": 0.005}, "isotropic_a_MHz": {"HSE06": 28.0, "DD-PBE0": 27.8, "r²SCAN": 31.6, "PBEsol": 27.2, "PBEsol on the mesh": 20.9}, "core's_part_of_a_in_HSE06_MHz": -0.41, "axial_b_MHz": {"HSE06": 2.21, "DD-PBE0": 2.11, "r²SCAN": 2.26, "PBEsol": 1.88, "PBEsol on the mesh": 2.27}, "principal_values_in_HSE06_MHz": [32.4, 25.9, 25.7], "axis_of_b_in_HSE06": "0.85 -0.46 -0.25"}, {"nucleus": "¹³C", "count": 1, "place_Å": "3.96 -4.82 -0.35", "from_the_nearest_atom_with_the_most_spin_Å": 4.36, "neighbours": "4 Si at 1.85 to 1.90 Å", "spin_on_each_atom": {"HSE06": 0.013, "DD-PBE0": 0.013, "r²SCAN": 0.013, "PBEsol": 0.013, "PBEsol on the mesh": 0.016}, "spin_in_its_sphere_in_HSE06": {"s": 0.004, "p": 0.005}, "isotropic_a_MHz": {"HSE06": 27.4, "DD-PBE0": 28.2, "r²SCAN": 27.4, "PBEsol": 29.8, "PBEsol on the mesh": 24.6}, "core's_part_of_a_in_HSE06_MHz": -0.28, "axial_b_MHz": {"HSE06": 1.07, "DD-PBE0": 1.03, "r²SCAN": 1.05, "PBEsol": 0.91, "PBEsol on the mesh": 1.24}, "principal_values_in_HSE06_MHz": [29.5, 26.4, 26.2], "axis_of_b_in_HSE06": "0.07 0.77 0.64"}, {"nucleus": "¹³C", "count": 1, "place_Å": "4.00 0.53 -0.36", "from_the_nearest_atom_with_the_most_spin_Å": 1.83, "neighbours": "4 Si at 1.83 to 1.90 Å", "spin_on_each_atom": {"HSE06": 0.029, "DD-PBE0": 0.029, "r²SCAN": 0.028, "PBEsol": 0.028, "PBEsol on the mesh": 0.03}, "spin_in_its_sphere_in_HSE06": {"s": 0.003, "p": 0.006}, "isotropic_a_MHz": {"HSE06": 24.6, "DD-PBE0": 24.2, "r²SCAN": 28.3, "PBEsol": 22.4, "PBEsol on the mesh": 18.2}, "core's_part_of_a_in_HSE06_MHz": -0.57, "axial_b_MHz": {"HSE06": 2.18, "DD-PBE0": 2.09, "r²SCAN": 2.24, "PBEsol": 1.85, "PBEsol on the mesh": 2.23}, "principal_values_in_HSE06_MHz": [29.0, 22.6, 22.3], "axis_of_b_in_HSE06": "-0.21 0.76 -0.61"}, {"nucleus": "¹³C", "count": 1, "place_Å": "3.97 -1.27 4.71", "from_the_nearest_atom_with_the_most_spin_Å": 4.39, "neighbours": "4 Si at 1.88 to 1.90 Å", "spin_on_each_atom": {"HSE06": 0.016, "DD-PBE0": 0.016, "r²SCAN": 0.016, "PBEsol": 0.015, "PBEsol on the mesh": 0.017}, "spin_in_its_sphere_in_HSE06": {"s": 0.003, "p": 0.008}, "isotropic_a_MHz": {"HSE06": 24.1, "DD-PBE0": 23.9, "r²SCAN": 24.2, "PBEsol": 23.2, "PBEsol on the mesh": 23.3}, "core's_part_of_a_in_HSE06_MHz": -1.04, "axial_b_MHz": {"HSE06": 1.53, "DD-PBE0": 1.5, "r²SCAN": 1.52, "PBEsol": 1.4, "PBEsol on the mesh": 1.68}, "principal_values_in_HSE06_MHz": [27.1, 22.6, 22.5], "axis_of_b_in_HSE06": "0.07 -0.03 1.00"}], "agreement_between_methods": {"about": "Each is against HSE06. The overlap is 1 − Σ|s − s′|/Σ(|s| + |s′|) over all atoms, and is 1 where their spins are the same. The counts and the mean are over the shells above that have a principal value of 5 MHz or more in HSE06, and the mean is of the changes' sizes, in the principal value whose axis lies nearest to that of HSE06's largest.", "DD-PBE0": {"overlap_of_the_atoms'_spins": 0.98, "shells_with_the_same_sign_of_a": "7 of 7", "same_strongest_shell": true, "mean_change_in_the_largest_principal_value_percent": 3}, "r²SCAN": {"overlap_of_the_atoms'_spins": 0.98, "shells_with_the_same_sign_of_a": "7 of 7", "same_strongest_shell": true, "mean_change_in_the_largest_principal_value_percent": 7}, "PBEsol": {"overlap_of_the_atoms'_spins": 0.91, "shells_with_the_same_sign_of_a": "7 of 7", "same_strongest_shell": true, "mean_change_in_the_largest_principal_value_percent": 10}}, "host_crystal": {"space_group": "P6_3mc", "primitive_cell_Å": ["3.0779 0.0000 0.0000", "-1.5390 2.6655 0.0000", "0.0000 0.0000 10.0772"], "supercell_matrix": [[0, 4, 0], [2, -1, -1], [-5, -2, 0]], "nearest_image_Å": 12.3}, "run_times": ["a rough start in PBEsol or PBEsol+U, an HSE06 relaxation, and the couplings in HSE06 and then in the three other methods, and in PBEsol on a mesh, in VASP (160 atoms): 3,752 s on 16 vCPUs (AMD EPYC)."]}